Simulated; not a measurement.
{"formula": "Y5ON4", "space_group": "Immm", "property": "optical response and colour of a metal", "method": {"name": "r²SCAN", "program": "dft", "known_error": "In our tests on 21 metals, its reflectance near 633 nm missed the measured one by 4 percentage points in the median, but by 19 to 28 in copper, TiN and AuAl₂, and in an earlier test by 38 in VN."}, "notes": ["The spectrum is that of independent particles, without local fields or spin–orbit coupling. The free electrons' damping isn't calculated, but taken as 0.1 eV. The transitions between bands are smeared by 0.1 eV, and their lifetimes, which would smooth peaks and dips, are left out.", "A reflectance is a flat surface's at normal incidence, and the colour is that of its mirror reflection in daylight. They and ε are means over polarisations. The film is free-standing and has that mean ε, and the sunlight is AM1.5G. The sphere is far smaller than the wavelength, and a value for a range is a mean over photon energy. The dip is the lowest clear local minimum from 390 to 750 nm, and its place is only rough.", "The lowest plasmon is taken as the first energy at which ε₁ rises through zero with an ε₂ under 2, or under 5 if that zero is sharp. The strongest peak of energy loss can lie far higher."], "values": {"unscreened_plasma_energy_of_free_electrons_eV": 3.98, "least_unscreened_plasma_energy_over_polarisations_eV": 3.52, "polarisation_of_plasmon_and_onset": "along b", "lowest_plasmon_eV": 1.7, "interband_onset_eV": 2.69, "width_of_clear_window_above_plasmon_eV": 0.99, "reflectance_percent": {"450 nm": 19, "550 nm": 9, "633 nm": 2, "650 nm": 2}, "permittivity_at_633_nm": {"ε1": 1.7, "ε2": 0.4}, "dip_in_reflectance": {"wavelength_nm": 660, "reflectance_percent": 1}, "interband_ε2": {"0.5 eV": 16, "0.75 eV": 3.5, "1 eV": 1.4, "1.25 eV": 0.68, "1.5 eV": 0.38, "2 eV": 0.17, "3 eV": 2.7, "5 eV": 3.7}, "colour_CIELAB": {"L*": 36, "a*": -6, "b*": -24, "C*": 25}, "sunlight_absorbed_by_an_opaque_piece_percent": 55, "daylight_through_a_10_nm_film_percent": 94, "width_of_hyperbolic_range_eV": 0.0, "absorption_of_a_small_sphere_in_water_um2_per_um3": {"400 to 700 nm": 4.0, "700 to 1350 nm": 33}, "mean_interband_ε2_from_800_to_2500_nm": 2.8}, "structure": {"cell": {"a": 3.447, "b": 4.865, "c": 17.254}, "sites": [["Y", "2a", 0, 0, 0], ["Y", "4i", 0, 0, 0.2], ["Y", "4i", 0, 0, 0.3961], ["O", "2d", 0.5, 0, 0.5], ["N", "4j", 0.5, 0, 0.0978], ["N", "4j", 0.5, 0, 0.3025]], "relaxed_in": "r²SCAN", "starting_structure": "a calculated one from the Alexandria database"}, "ground_state": {"method": "r²SCAN", "program": "dft", "energy_above_hull_meV_per_atom": 5, "magnetic_order": "none"}, "notes_on_the_results": {"notes": ["The free electrons' plasma energy is 3.98 eV (4.1 along a, 4.3 along b and 3.5 along c). The plasmon is given for light polarised along b, where the crystal conducts best. With the transitions between bands, the lowest plasmon lies at 1.70 eV, where that polarisation's ε₁ rises through zero and ε₂, with the free electrons' part, is 0.49. By axis, the lowest plasmons are: 1.71 eV along a, 1.70 eV along b and 1.75 eV along c.", "For light polarised along b, the ε₂ of the transitions between bands first reaches 1 at 2.69 eV. It stays under 1 from the plasmon up to 2.69 eV, which is a clear window of 0.99 eV.", "Between 0.5 and 5 eV, a small sphere of it in water absorbs with its most prominent peak at 1.40 eV, where its cross-section for each volume is 147 μm² per μm³ and ε is −3.5 + 0.85i for the polarisation that absorbs most. The sphere's plasmon needs ε₁ near −3.5 and a small ε₂."]}, "run_times": {"this_property": ["r²SCAN single point with independent-particle optics (10 atoms, 400 k-points, 112 bands, k·p interpolation between the k-points): 85 s on 4 vCPUs (AMD EPYC)."]}}